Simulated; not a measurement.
{"formula": "WCrPt6", "space_group": "P4/mmm", "property": "optical response and colour of a metal", "method": {"name": "r²SCAN", "program": "dft", "known_error": "In our tests on 21 metals, its reflectance near 633 nm missed the measured one by 4 percentage points in the median, but by 19 to 28 in copper, TiN and AuAl₂, and in an earlier test by 38 in VN."}, "notes": ["The spectrum is that of independent particles, without local fields or spin–orbit coupling. The free electrons' damping isn't calculated, but taken as 0.1 eV. The transitions between bands are smeared by 0.1 eV, and their lifetimes, which would smooth peaks and dips, are left out.", "A reflectance is a flat surface's at normal incidence, and the colour is that of its mirror reflection in daylight. They and ε are means over polarisations. The film is free-standing and has that mean ε, and the sunlight is AM1.5G. The sphere is far smaller than the wavelength, and a value for a range is a mean over photon energy. The dip is the lowest clear local minimum from 390 to 750 nm, and its place is only rough.", "These are the figures of the magnetic order that is given, and can change much with that order. The plasma energy and colour can be far off if the moments are false.", "The lowest plasmon is taken as the first energy at which ε₁ rises through zero with an ε₂ under 2, or under 5 if that zero is sharp.", "The remaining notes are on the crystal's structure and ground state.", "r²SCAN puts the magnetic metals Cr, Fe and Co too low in energy beside many of their compounds, so one that has been made can seem unstable, most of all where that element is among its competing phases.", "r²SCAN can give a metal moments that are too large, or that the real one lacks, and can choose the wrong order."], "values": {"unscreened_plasma_energy_of_free_electrons_eV": 3.51, "least_unscreened_plasma_energy_over_polarisations_eV": 2.56, "polarisation_of_plasmon_and_onset": "across c", "lowest_plasmon_eV": null, "interband_onset_eV": null, "reflectance_percent": {"450 nm": 63, "550 nm": 60, "633 nm": 60, "650 nm": 60}, "permittivity_at_633_nm": {"ε1": 1.0, "ε2": 30}, "dip_in_reflectance": {"wavelength_nm": 600, "reflectance_percent": 59}, "interband_ε2": {"0.5 eV": 74, "0.75 eV": 72, "1 eV": 81, "1.25 eV": 50, "1.5 eV": 37, "2 eV": 30, "3 eV": 25, "5 eV": 7.0}, "colour_CIELAB": {"L*": 82, "a*": 0, "b*": -2, "C*": 2}, "sunlight_absorbed_by_an_opaque_piece_percent": 35, "daylight_through_a_10_nm_film_percent": 13, "width_of_hyperbolic_range_eV": 0.0, "absorption_of_a_small_sphere_in_water_um2_per_um3": {"400 to 700 nm": 8.8, "700 to 1350 nm": 3.2}, "mean_interband_ε2_from_800_to_2500_nm": 62}, "structure": {"cell": {"a": 3.929, "c": 7.852}, "sites": [["W", "1a", 0, 0, 0], ["Cr", "1b", 0, 0, 0.5], ["Pt", "1c", 0.5, 0.5, 0], ["Pt", "1d", 0.5, 0.5, 0.5], ["Pt", "4i", 0, 0.5, 0.2439]], "relaxed_in": "r²SCAN", "starting_structure": "a calculated one from the Alexandria database"}, "ground_state": {"method": "r²SCAN", "program": "dft", "energy_above_hull_meV_per_atom": 34, "magnetic_order": "ferromagnetic"}, "notes_on_the_results": {"notes": ["The free electrons' plasma energy is 3.51 eV (3.9 across c and 2.6 along c). The plasmon is given for light polarised across c, where the crystal conducts best. That polarisation's ε₁ first rises through zero at 0.61 eV, but with an ε₂ of 78 that is too damped to count as a plasmon. That polarisation has no plasmon up to 24 eV.", "For light polarised across c, the ε₂ of the transitions between bands is already over 1 at 0.3 eV, the lowest energy that is looked at, so no onset is given.", "The absorption of a small sphere of it in water has no strong, clear peak between 0.5 and 5 eV, but rises to 72 μm² per μm³ by 5 eV. The sphere's plasmon needs ε₁ near −3.5 and a small ε₂.", "From 0.3 eV, the lowest energy that is looked at, to 0.60 eV, ε₁ is negative for one polarisation and positive for another, and that is the widest of several such stretches. But to count as hyperbolic it has to be larger in size than ε₂ in both, and no such range is 0.05 eV wide. Within that stretch it comes nearest at 0.30 eV, where ε is −67 + 164i across c and 30 + 74i along c."]}, "run_times": {"this_property": ["r²SCAN single point with independent-particle optics (8 atoms, 784 k-points, 196-point k-mesh for the optics, 151 bands, k·p interpolation between the k-points, spin-polarised): 2.1 min on 4 vCPUs (AMD EPYC)."]}}